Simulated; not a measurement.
{"film": "RhSi", "face": "MnP-type RhSi(011)", "precursor": "Rh(Me-amd)(CO)2", "co_reactants": ["SiH4", "H2"], "abbreviations": {"HMe-amd": "N,N'-dimethylacetamidine, C4H10N2", "Me-amd": "N,N'-dimethylacetamidinate, C4H9N2"}, "about": "A calculated cycle of thermal atomic layer deposition (ALD), in growth on one face of the film itself, so it says nothing of nucleation on another material. Its values are calculated, and use a measurement only where they say so. The precursor and the process may never have been tried, and volatility wasn't calculated. * marks an adsorbed species, (g) a gas and (s) a solid. Formulas show which atoms are joined, and no multiple bonds.", "caveat": "In rev-vdW-DF2's tests of this slab with Cl, CO and an adatom, a finer k-mesh than the energies' moved an energy of adsorption by up to 0.02 eV (1.2%), and more held layers by 0.05 eV (3.8%), where the percentages are of those energies' mean size. The film is taken to be this form of the crystal, though it may grow in another, or be amorphous.", "series": ["Thermal ALD on MnP-type RhSi(011) with SiH4 and then H2, in which the metal's precursor changes", "Thermal ALD on MnP-type RhSi(011) from Rh(Me-amd)(CO)2, in which the co-reactant changes", "Thermal ALD from Rh(Me-amd)(CO)2 and SiH4 and then H2, in which the film or its face changes"], "conditions": "Rh(Me-amd)(CO)2 at 10 Pa for 2 s, then SiH4 at 100 Pa for 10 s, then H2 at 100 Pa for 10 s, each followed by 5 s in vacuum.", "method": {"slab": "The slab was cut from the crystal at rev-vdW-DF2's lattice (a = 5.570, b = 3.107, c = 6.393 Å), and is 7.0 Å thick, with its lowest 50% of atoms held and Si outermost. In rev-vdW-DF2 it had the lowest surface energy of 38 endings of 9 low-index faces that aren't polar, each in its smallest cell, at chemical potentials midway between those of the film's equilibria with its two neighbouring solids.", "dft": "Plane-wave PAW DFT in our DFT code. Each adsorbed fragment and each step was calculated alone on a slab about 11 to 14 Å wide. Learned potentials proposed poses and paths, and rev-vdW-DF2 gave the structures and the adsorbates' harmonic vibrations. r²SCAN+rVV10, optB88-vdW and RPBE are single points on those. optB88-vdW is close kin to rev-vdW-DF2, so their agreement shows little. RPBE has no dispersion, and can leave a molecule unbound on those structures, which acts as a false barrier to its landing, so its kinetics means little for bulky precursors.", "network": "The steps were listed by rule: the loss of each ligand, the scissions of small fragments, chosen transfers of H and of ligands, and the ways to volatile products. A step outside that list may be faster. A metal complex or silane that any of our cycles doses is taken only in the pose in which it lands, even where a step makes it on the face. Some have a form that is lower by 0.2 to about 2 eV, so such a step can be far too slow. A larger ligand breaks down only by the one or two routes that a rough search with the learned potential PET-MAD found easiest, and takes H in one order. That choice matters: for one Ru precursor, adding other cycles' carbon fragments cut the growth 7 to 600 times, and the precursor's own deposition thousands of times.", "rates": "Harmonic transition-state theory, on the adsorbates' own modes less a saddle's lowest, with those under 50 cm⁻¹ raised to that, and ideal gases with their full entropy. There's no tunnelling, and equivalent paths count once. Diffusion and a molecule's landing in its adsorbed state are assumed to have no barrier. An atom joins or leaves a solid, with no barrier, as a bare adatom. On a flat face a lone one usually lies well above the solid, so the last ligand may leave more easily at a real step or island. A metal atom can also do so with one of the face's O, as at a kink, and in a further run with one halogen. Either can give etching, which may or may not be real. Where DFT's layers of a compound film's own elements, or of Al or Zn, gather into islands, atoms also pass straight between those and the solids, which can speed etching as well as growth, though a step's values are a lone adatom's. Other atoms first have to leave theirs.", "simulation": "Our own mean-field rate equations, with 15 sites a nm² and nothing fitted to measurements, ran from the clean face for up to 100 cycles. Residues can go on building up for thousands, so even a growth that isn't marked as still changing may later fall, or stop. By-products never return, one with a metal, Si or B but no C or H leaves no faster than its vapour pressure in that functional allows (where it isn't also a reactant, and the calculated solids and 100 Pa of O2 can make it up; RPBE's is often many powers of ten above the others', and can give false etching), and the face keeps its structure. In a cycle, residues stay on top and block the face, and a solid that their chemical potentials favour is only noted. The precursor was also run by itself, on the steps that all its cycles on this face share, and once more with its metal's carbides, nitrides, oxides and phosphides free to grow and one atomic layer of the film within reach. Any carbon of its own can also become graphite, with no barrier, in a third such run, and in no other. In those three its own O, and its N except on a nitride, are crowded as its other fragments are. No other solid has a surface of its own, so the model can miss the growth of an oxide that ends a real window. The cycles ended sooner only where they repeated exactly, or were very slow to integrate. Any others are marked as still changing if their deposit varied by over 5% plus 0.005 atoms a nm² in the last 30, unless they swing. A swing's mean can depend on the time steps. The metal and each calculated compound of the film's two elements can grow, with no barrier to nucleation or to mixing, though a bare metal atom reaches a compound only through its pure solid, and one atomic layer of the earlier film can react in each cycle, or in the whole of a reactant's run by itself. Many windows rest on that depth. Si or B that nothing takes up stays adsorbed, so its dose limits itself by assumption. Bare foreign adatoms that are under 1e-20 a site name no solid, unless the face also holds islands of them, or bare carbon chains.", "crowding": "A fragment's binding weakens as in DFT's layers of it, or of one with the same two or more atoms other than H, and steeply beyond the densest, which a small cell can make too sharp for a large ligand. Any other, and NH3, is raised by the layer's spreading pressure times its van der Waals footprint, and if it's volatile by at most its binding. Any attraction in DFT's layers is left out, unless single atoms gather into islands. A gas with a calculated vapour pressure counts as volatile above 1e-4 Pa, a sharp switch that can itself start or stop the growth. Only this cycle's own layers lend their curves, so another cycle on this face may crowd the same fragment differently. A molecule that may lie on top of the layer takes almost no room, so one that evaporates slowly can pile up past a layer. A metal complex's saddle is raised as its reactants are, and any other by the mean of its two sides. There are no hydrogen bonds between unlike species, so NH3 and H2O are hindered too much. In 5678 of our rev-vdW-DF2 calculations of a fragment or a saddle in a layer of another, made after this rule was chosen, the mean rise was 0.52 eV, and 0.80 eV by this rule, whose mean error was 0.50 eV (77% of the rises' mean size). 40% of those layers were of O, CO, Cl or F, and 75% on pure metals. A full layer can jam, since a step's products need their whole size in it, which can give a false lack of growth. Growth can be very sensitive to those sizes: making one residue 7% smaller cut one cycle's a hundredfold, and giving fragments that differ only in H their own sizes, in place of one, moved some onsets by over 200 K, in several functionals alike. The model also assumes that H crowds only H, that bare metal atoms crowd only each other, that a co-reactant's own O, N, halogen, Si, B, Al or Zn species crowd only each other (but for O beside a halide or oxide precursor), and that all the rest crowd each other. In DFT's layers those groups do crowd each other. The assumption stands in for a real layer's defects and for reactions on top of it, so the groups' amounts can add up to more than a real face holds. One further run has a single group. Where a layer was calculated in two cells, and its lone fragment binds more strongly in the wider one than in the narrower, that gain is left out, as is any smaller repulsion."}, "checks_against_measurements": ["This model missed our pass mark against published processes (70% of each outcome right, and temperatures within 50 K, better than guessing their median and 75% in order). So did an earlier version, whose cases guided its changes. It ran at its own doses, on flat faces, and is fitted to no case, but wasn't built blind to any. Growth counted, self-limited or not, at any temperature that the paper tried, unless one foreign solid stayed favoured. The figures are rev-vdW-DF2's. Its new cases are too few for a pass. Of 6 processes that grew the metal, it grew it in 3, but all of those are just old cases with one more dose. In 6 that grew an oxide or a nitride, it grew no metal, but nothing else either. For 7 precursors, its temperatures of decomposition were a mean 219 K from the published ones (42% of the absolute temperature; +162 K with its sign), or 120 K (23%; +40 K) if their carbon can become graphite, against 85 K for guessing their median. Many of the published ones are only upper bounds, and one is disputed. On the old cases, which are no test of the changes, it grew the metal in 19 of the 24 that did (RPBE in 4, and rev-vdW-DF2 in 2 if every adsorbate crowds every other), and wrongly in 3 of the 11 that didn't. It was off by 78 K (16%; +58 K) in 18 lowest reported temperatures of growth, against 47 K for guessing, and by 267 K (50%; +255 K) in 8 of decomposition, or 126 K (24%; +37 K) with graphite, against 86 K. Temperatures outside 50 to 650 °C count as those ends, and without graphite 9 of the 15 precursors didn't decompose below 650 °C. Most of the processes that grew the metal burn the ligands of Ru, Rh or Ir, and none confirms the model's growth from a chloride, or of a silicide or an aluminide.", "Against the tabulated enthalpies of 26 whole reactions of 12 precursors (halides, carbonyls and RuO₄), for each molecule of precursor, the mean absolute error was 1.57 eV (47% of the mean size) in rev-vdW-DF2, 1.59 (47%) in r²SCAN+rVV10, 1.94 (57%) in optB88-vdW and 1.76 (52%) in RPBE. Every one was too far uphill in every method, so the methods' spread doesn't show this error. VASP repeated three of them in all but RPBE, and was a further 0.05 to 0.36 eV uphill (2% to 13% of the error). In rev-vdW-DF2, 93 differences between them of over 0.3 eV (5.1 on average) were 15% off, and 95% had the right sign. So rev-vdW-DF2 missed our pass mark (0.5 eV and 15%). For 3 that burn two precursors' ligands, the mean absolute error was 5.53 eV (8.9% of the mean size) in rev-vdW-DF2, 4.46 (7.1%) in r²SCAN+rVV10, 5.67 (9.1%) in optB88-vdW and 4.88 (7.8%) in RPBE. So rev-vdW-DF2 missed our pass mark (the same).", "Against 15 barriers of small molecules on Ru, Rh, Ir and NiAl, derived from measurements (three are those of functionals that match molecular beams, one of them RPBE), the mean absolute error was 0.41 eV (46% of the mean size) in rev-vdW-DF2, 0.50 (55%) in r²SCAN+rVV10, 0.35 (39%) in optB88-vdW and 0.16 (18%) in RPBE. On average rev-vdW-DF2 put the 7 from the gas 0.56 eV (77%) too low, the 5 splittings on the surface 0.29 eV (31%) too low and the 3 recombinations 0.28 eV (22%) too high. In rev-vdW-DF2, 29 differences between them of over 0.2 eV (0.87 on average) were 58% off, and 86% had the right sign. So rev-vdW-DF2 missed our pass mark (0.2 eV and 25%, with differences under 50% off and 85% right in sign). RPBE met it. Trends between faces are barely tested. No measured case had a halogen, a precursor or a large ligand, or was on Mo or a silicide.", "Against 9 binding energies of H, O and small molecules on Ru, Rh and Ir, derived from measurements, the mean absolute error was 0.33 eV (29% of the mean size) in rev-vdW-DF2, 0.49 (43%) in r²SCAN+rVV10, 0.33 (29%) in optB88-vdW and 0.29 (25%) in RPBE. In rev-vdW-DF2, all of them were too strong. RPBE's error is mostly that of NH₃ and two alkanes, which it binds too weakly or not at all. In rev-vdW-DF2, 7 differences between them of over 0.2 eV (0.61 on average) were 25% off, and 100% had the right sign. So rev-vdW-DF2 missed our pass mark (0.2 eV and 25%, with differences under 50% off and 85% right in sign). Trends between faces are barely tested. No measured case had a halogen, a precursor or a large ligand, or was on Mo or a compound."], "this_network": {"fragments": 79, "steps": {"with a saddle": 124, "with no saddle on their lowest proposed path": 3}, "layers": 21}, "how_steps_are_given": "Each functional's list is the reaction energy and the barrier (electronic, in eV), and log10 of the rate constant per second at 200, 300 and 400 °C. All are for the bare face, and count from reactants that lie apart, so crowding changes them. A rate is the constant times each reactant's coverage, and a landing's is for one site at its dose's pressure. The bonds and the prefactor are rev-vdW-DF2's, and the prefactor goes with the electronic barrier at 300 °C. The lists of fastest steps rank only scissions, chosen transfers and desorption, and not additions or most other reverse steps, which may be faster.", "cycle": {"simulation": "rev-vdW-DF2's at 150 °C", "outcome": "self-limited growth, with solid Si3N4 favoured", "its mean cycle's balance for each Rh atom, to two figures, without traces but with side reactions, which an endless supply of gas can make huge": "Rh(Me-amd)(CO)2(g) + 1.4 SiH4(g) → 0.33 Rh3Si4(s) + 0.16 HMe-amd(g) + 0.43 CH3CHNCH3(g) + 0.42 CH3NCCH2(g) + 0.25 CH3NH2(g) + 0.59 HCN(g) + 2 CO(g) + 3 H2(g)", "route": "One closed route along that cycle's net flows, for one unit of Rh3Si4. Others run beside it, so its net reaction needn't be the balance. On balance this route takes up no H2.", "net": {"reaction": "3 Rh(Me-amd)(CO)2(g) + 4 SiH4(g) → Rh3Si4(s) + 9/4 HMe-amd(g) + 3/4 CH3NCCH2(g) + 3/4 HCN(g) + 6 CO(g) + 8 H2(g)", "electronic energy, and free energy at 200, 300 and 400 °C with each gas at 1 bar, in eV": {"rev-vdW-DF2": [-0.14, -7.2, -8.53, -9.87], "r²SCAN+rVV10": [-0.06, -7.13, -8.45, -9.79], "optB88-vdW": [0.41, -6.65, -7.98, -9.32], "RPBE": [0.44, -6.62, -7.95, -9.28]}, "agreement": "The functionals agree on the sign at 300 °C, where they differ by up to 0.58 eV, or 7% of its mean size.", "by_other_methods": {"about": "Enthalpy at 298 K, partly from measurement. The gases and the solid's free atoms are in each method, in Gaussians, with rev-vdW-DF2's vibrations. The atoms condense by their elements' measured enthalpies of sublimation (CRC Handbook, 2000), and a compound forms from its elements in rev-vdW-DF2. It has no spin–orbit coupling, whose lowering of a heavy atom would put deposition further downhill. No rate or simulation uses it. Against the tabulated enthalpies of 12 reductions of gaseous halides and oxides by H₂, the mean absolute error was 0.46 eV (20% of the mean size) in ωB97M-V, 0.55 (23%) in ωB97M(2) and 0.35 (15%) in CCSD(T). So ωB97M-V missed our pass mark (0.5 eV and 15%). On the 26 reactions by which the slabs' methods were checked, the mean absolute error was 0.72 eV (21% of the mean size) in ωB97M-V, 0.85 (25%) in ωB97M(2) and 0.32 (9.4%) in CCSD(T). On the 3 that burn ligands, the mean absolute error was 1.68 eV (2.7% of the mean size) in ωB97M-V, 1.68 (2.7%) in ωB97M(2) and 0.32 (2.1%) in CCSD(T) (on the 1 that gave a value). No scored case had Rh or Ir.", "enthalpy_at_25_°C_eV": {"CCSD(T)": -3.05, "ωB97M-V": -3.93, "ωB97M(2)": -2.06}}}, "doses": [{"dose": "Rh(Me-amd)(CO)2", "sum": "3 Rh(Me-amd)(CO)2(g) + 3/4 CH3NCCH2* + 3 Si* → 3 Rh(CO)2* + 3 SiN(C(CH3)(NCH3))(CH3)* + 3/4 CH3NCCH2(g)", "steps": [{"step": "Rh(Me-amd)(CO)2(g) → Rh(Me-amd)(CO)2*", "times": "3", "rev-vdW-DF2": [-3.62, 0.0, 3.7, 3.7, 3.6], "r²SCAN+rVV10": [-4.01, 0.0, 3.7, 3.7, 3.6], "optB88-vdW": [-3.61, 0.0, 3.7, 3.7, 3.6], "RPBE": [-1.62, 0.0, 3.7, 3.7, 3.6]}, {"step": "Rh(Me-amd)(CO)2* → Rh(CO)2* + Me-amd*", "times": "3", "note": "Its lowest proposed path had no saddle. Any further barrier is the height of a pose on that path over the lowest one.", "rev-vdW-DF2": [-0.69, 0.0, 12.6, 12.6, 12.6], "r²SCAN+rVV10": [-0.72, 0.0, 12.7, 12.7, 12.6], "optB88-vdW": [-0.73, 0.0, 12.6, 12.5, 12.5], "RPBE": [-0.99, 0.1, 11.4, 11.5, 11.7], "log10_prefactor": 12.6}, {"step": "Me-amd* + Si* → SiN(C(CH3)(NCH3))(CH3)*", "times": "3", "rev-vdW-DF2": [-0.13, 0.7, 5.2, 6.5, 7.4], "r²SCAN+rVV10": [-0.17, 0.84, 3.6, 5.2, 6.3], "optB88-vdW": [-0.09, 0.75, 4.6, 6.0, 7.0], "RPBE": [-0.19, 0.85, 3.5, 5.1, 6.2], "bonds_at_the_saddle": "N–Si 2.18 Å", "log10_prefactor": 12.6}, {"step": "CH3NCCH2* → CH3NCCH2(g)", "times": "3/4", "rev-vdW-DF2": [2.26, 2.26, -4.3, -0.3, 2.5], "r²SCAN+rVV10": [2.54, 2.54, -7.4, -2.8, 0.4], "optB88-vdW": [2.18, 2.18, -3.5, 0.4, 3.1], "RPBE": [1.24, 1.24, 6.5, 8.6, 10.1], "log10_prefactor": 19.6}]}, {"dose": "SiH4", "sum": "3 Rh(CO)2* + 4 SiH4(g) → Rh3Si4(s) + 6 CO(g) + 8 H2(g)", "steps": [{"step": "Rh(CO)2* → Rh(CO)* + CO*", "times": "3", "rev-vdW-DF2": [0.56, 0.96, 2.6, 4.3, 5.6], "r²SCAN+rVV10": [0.66, 1.05, 1.6, 3.5, 4.9], "optB88-vdW": [0.55, 0.87, 3.5, 5.1, 6.2], "RPBE": [0.63, 0.72, 5.1, 6.4, 7.3], "bonds_at_the_saddle": "Rh–C 2.52 Å", "log10_prefactor": 12.8}, {"step": "Rh(CO)* → Rh* + CO*", "times": "3", "rev-vdW-DF2": [0.85, 1.24, -0.5, 1.8, 3.4], "r²SCAN+rVV10": [0.98, 1.32, -1.3, 1.1, 2.9], "optB88-vdW": [0.84, 1.16, 0.4, 2.5, 4.0], "RPBE": [0.93, 1.08, 1.3, 3.3, 4.7], "bonds_at_the_saddle": "Rh–C 2.69 Å", "log10_prefactor": 12.7}, {"step": "SiH4(g) → SiH4*", "times": "4", "rev-vdW-DF2": [-0.42, 0.0, 5.2, 5.1, 5.1], "r²SCAN+rVV10": [-0.51, 0.0, 5.2, 5.1, 5.1], "optB88-vdW": [-0.37, 0.0, 5.2, 5.1, 5.1], "RPBE": [0.14, 0.14, 1.1, 1.6, 1.9]}, {"step": "SiH4* → SiH3* + H*", "times": "4", "rev-vdW-DF2": [-1.01, 0.09, 12.1, 12.3, 12.4], "r²SCAN+rVV10": [-1.13, 0.12, 11.8, 12.0, 12.2], "optB88-vdW": [-0.97, 0.05, 12.5, 12.6, 12.7], "RPBE": [-0.95, 0.05, 12.5, 12.6, 12.7], "bonds_at_the_saddle": "Si–H 1.60 Å", "log10_prefactor": 13.1}, {"step": "SiH3* → SiH2* + H*", "times": "4", "rev-vdW-DF2": [-0.09, 0.2, 11.1, 11.4, 11.6], "r²SCAN+rVV10": [-0.11, 0.19, 11.1, 11.4, 11.7], "optB88-vdW": [-0.14, 0.19, 11.1, 11.4, 11.7], "RPBE": [-0.1, 0.2, 11.0, 11.4, 11.6], "bonds_at_the_saddle": "Si–H 1.99 Å", "log10_prefactor": 13.1}, {"step": "SiH2* → SiH* + H*", "times": "4", "rev-vdW-DF2": [0.03, 0.46, 8.1, 8.9, 9.5], "r²SCAN+rVV10": [0.0, 0.49, 7.8, 8.7, 9.3], "optB88-vdW": [0.04, 0.52, 7.4, 8.3, 9.0], "RPBE": [-0.13, 0.36, 9.2, 9.8, 10.2], "bonds_at_the_saddle": "Si–H 1.71 Å", "log10_prefactor": 12.9}, {"step": "CO* → CO(g)", "times": "6", "rev-vdW-DF2": [1.28, 1.28, 3.1, 5.3, 6.8], "r²SCAN+rVV10": [1.32, 1.32, 2.7, 5.0, 6.5], "optB88-vdW": [1.23, 1.23, 3.6, 5.7, 7.2], "RPBE": [0.81, 0.81, 8.1, 9.4, 10.4], "log10_prefactor": 16.6}, {"step": "SiH* → Si* + H*", "times": "4", "rev-vdW-DF2": [-0.23, 0.35, 9.7, 10.3, 10.7], "r²SCAN+rVV10": [-0.21, 0.38, 9.4, 10.1, 10.5], "optB88-vdW": [-0.28, 0.38, 9.4, 10.1, 10.5], "RPBE": [-0.21, 0.4, 9.1, 9.8, 10.3], "bonds_at_the_saddle": "Si–H 1.58 Å", "log10_prefactor": 13.4}, {"step": "2 H* → H2*", "times": "8", "note": "Its top is the highest of several saddles.", "rev-vdW-DF2": [0.52, 0.73, 6.4, 7.7, 8.5], "r²SCAN+rVV10": [0.69, 0.84, 5.3, 6.7, 7.7], "optB88-vdW": [0.55, 0.88, 4.9, 6.4, 7.5], "RPBE": [0.46, 0.84, 5.3, 6.7, 7.7], "bonds_at_the_saddle": "H–H 1.30 Å", "log10_prefactor": 14.1}, {"step": "H2* → H2(g)", "times": "8", "rev-vdW-DF2": [0.05, 0.05, 11.7, 11.7, 11.6], "r²SCAN+rVV10": [0.05, 0.05, 11.7, 11.7, 11.6], "optB88-vdW": [0.07, 0.07, 11.6, 11.5, 11.5], "RPBE": [-0.01, 0.0, 12.4, 12.3, 12.1], "log10_prefactor": 12.2}, {"step": "Rh* → Rh(s)", "times": "3", "reaction_energy_eV": {"rev-vdW-DF2": -0.7, "r²SCAN+rVV10": -0.77, "optB88-vdW": -0.65, "RPBE": -0.54}}, {"step": "3/4 Rh(s) + Si* → 1/4 Rh3Si4(s)", "times": "4", "reaction_energy_eV": {"rev-vdW-DF2": -0.84, "r²SCAN+rVV10": -1.01, "optB88-vdW": -0.78, "RPBE": -0.84}}]}, {"dose": "H2", "sum": "3 SiN(C(CH3)(NCH3))(CH3)* → 9/4 HMe-amd(g) + 3/4 CH3NCCH2* + 3/4 HCN(g) + 3 Si*", "steps": [{"step": "SiN(C(CH3)(NCH3))(CH3)* → Me-amd* + Si*", "times": "3", "rev-vdW-DF2": [0.13, 0.83, 3.9, 5.3, 6.4], "r²SCAN+rVV10": [0.17, 1.01, 1.9, 3.7, 5.0], "optB88-vdW": [0.09, 0.84, 3.7, 5.2, 6.2], "RPBE": [0.19, 1.05, 1.5, 3.4, 4.7], "bonds_at_the_saddle": "N–Si 2.18 Å", "log10_prefactor": 12.6}, {"step": "Me-amd* → CH3CNCH3* + CH3N*", "times": "3/4", "rev-vdW-DF2": [0.93, 1.07, 2.3, 4.2, 5.5], "r²SCAN+rVV10": [0.99, 1.1, 2.0, 3.9, 5.3], "optB88-vdW": [0.97, 1.13, 1.6, 3.6, 5.0], "RPBE": [1.15, 1.43, -1.6, 1.0, 2.8], "bonds_at_the_saddle": "N–C 2.10 Å", "log10_prefactor": 13.6}, {"step": "CH3CNCH3* → CH3NCCH2* + H*", "times": "3/4", "rev-vdW-DF2": [0.39, 1.22, 0.9, 2.9, 4.3], "r²SCAN+rVV10": [0.31, 1.3, 0.1, 2.2, 3.7], "optB88-vdW": [0.41, 1.23, 0.7, 2.8, 4.2], "RPBE": [0.41, 1.29, 0.1, 2.2, 3.8], "bonds_at_the_saddle": "C–H 1.62 Å", "log10_prefactor": 13.6}, {"step": "CH3N* → CH2N* + H*", "times": "3/4", "rev-vdW-DF2": [-0.09, 0.41, 9.3, 9.9, 10.3], "r²SCAN+rVV10": [-0.16, 0.39, 9.5, 10.0, 10.4], "optB88-vdW": [-0.18, 0.43, 9.0, 9.6, 10.1], "RPBE": [-0.26, 0.47, 8.7, 9.3, 9.8], "bonds_at_the_saddle": "C–H 1.54 Å", "log10_prefactor": 13.5}, {"step": "CH2N* → HCN* + H*", "times": "3/4", "rev-vdW-DF2": [0.3, 0.89, 4.0, 5.4, 6.4], "r²SCAN+rVV10": [0.27, 0.92, 3.7, 5.1, 6.1], "optB88-vdW": [0.35, 1.03, 2.6, 4.2, 5.4], "RPBE": [0.48, 1.13, 1.4, 3.3, 4.6], "bonds_at_the_saddle": "C–H 1.46 Å", "log10_prefactor": 13.2}, {"step": "Me-amd* + H* → HMe-amd*", "times": "9/4", "rev-vdW-DF2": [0.14, 0.85, 4.9, 6.4, 7.4], "r²SCAN+rVV10": [0.19, 0.96, 3.8, 5.4, 6.6], "optB88-vdW": [0.22, 0.97, 3.6, 5.3, 6.5], "RPBE": [0.09, 1.05, 2.8, 4.6, 5.9], "bonds_at_the_saddle": "N–H 1.44 Å", "log10_prefactor": 13.9}, {"step": "HMe-amd* → HMe-amd(g)", "times": "9/4", "rev-vdW-DF2": [2.08, 2.08, -3.6, 0.1, 2.7], "r²SCAN+rVV10": [2.3, 2.3, -5.8, -1.8, 1.1], "optB88-vdW": [2.13, 2.13, -4.1, -0.3, 2.3], "RPBE": [1.05, 1.05, 7.5, 9.2, 10.4], "log10_prefactor": 18.4}, {"step": "HCN* → HCN(g)", "times": "3/4", "rev-vdW-DF2": [1.05, 1.05, 6.1, 8.0, 9.2], "r²SCAN+rVV10": [1.18, 1.18, 4.8, 6.9, 8.3], "optB88-vdW": [1.0, 1.0, 6.7, 8.4, 9.6], "RPBE": [0.48, 0.48, 12.3, 13.0, 13.1], "log10_prefactor": 17.2}]}]}, "competing_reactions": {"fastest_steps_of_each_reactant_and_ligand": {"Rh(Me-amd)(CO)2*": [{"step": "Rh(Me-amd)(CO)2* → Rh(CO)2* + Me-amd*", "values": "as above"}, {"step": "Rh(Me-amd)(CO)2* + H* → Rh(CO)2* + HMe-amd*", "rev-vdW-DF2": [-0.55, 0.51, 7.7, 8.5, 9.2], "r²SCAN+rVV10": [-0.52, 0.54, 7.4, 8.3, 9.0], "optB88-vdW": [-0.51, 0.62, 6.6, 7.6, 8.4], "RPBE": [-0.9, 0.53, 7.5, 8.4, 9.1], "bonds_at_the_saddle": "Rh–N 2.33 Å, N–H 1.64 Å", "log10_prefactor": 13.1}, {"step": "Rh(Me-amd)(CO)2* → Rh(Me-amd)(CO)* + CO*", "rev-vdW-DF2": [-0.14, 0.77, 4.9, 6.3, 7.3], "r²SCAN+rVV10": [-0.09, 0.89, 3.6, 5.2, 6.4], "optB88-vdW": [-0.16, 0.71, 5.6, 6.9, 7.8], "RPBE": [-0.1, 0.78, 4.8, 6.2, 7.2], "bonds_at_the_saddle": "Rh–C 2.36 Å", "log10_prefactor": 13.1}, {"step": "Rh(Me-amd)(CO)2* → Rh(Me-amd)(CO)2(g)", "rev-vdW-DF2": [3.62, 3.62, -17.7, -11.2, -6.6], "r²SCAN+rVV10": [4.01, 4.01, -21.9, -14.6, -9.5], "optB88-vdW": [3.61, 3.61, -17.7, -11.1, -6.6], "RPBE": [1.62, 1.62, 3.5, 6.3, 8.3], "log10_prefactor": 20.6}], "SiH4*": [{"step": "SiH4* → SiH3* + H*", "values": "as above"}, {"step": "SiH4* → SiH4(g)", "rev-vdW-DF2": [0.42, 0.42, 11.1, 11.7, 12.1], "r²SCAN+rVV10": [0.51, 0.51, 10.1, 10.9, 11.5], "optB88-vdW": [0.37, 0.37, 11.6, 12.2, 12.5], "RPBE": [-0.14, 0.0, 13.0, 13.1, 13.1], "log10_prefactor": 15.4}], "H2*": [{"step": "H2* → H2(g)", "values": "as above"}, {"step": "H2* → 2 H*", "note": "Its top is the highest of several saddles.", "rev-vdW-DF2": [-0.52, 0.21, 8.6, 8.8, 9.0], "r²SCAN+rVV10": [-0.69, 0.15, 9.3, 9.4, 9.5], "optB88-vdW": [-0.55, 0.32, 7.4, 7.8, 8.1], "RPBE": [-0.46, 0.39, 6.7, 7.3, 7.7], "bonds_at_the_saddle": "H–H 1.30 Å", "log10_prefactor": 10.7}], "Me-amd*": [{"step": "Me-amd* → CH3CNCH3* + CH3N*", "values": "as above"}, {"step": "Me-amd* → CH3NC(CH2)NCH3* + H*", "rev-vdW-DF2": [0.67, 1.18, 1.9, 3.8, 5.1], "r²SCAN+rVV10": [0.67, 1.25, 1.2, 3.2, 4.6], "optB88-vdW": [0.67, 1.23, 1.4, 3.4, 4.7], "RPBE": [1.05, 1.53, -1.8, 0.7, 2.5], "bonds_at_the_saddle": "C–H 1.58 Å", "log10_prefactor": 14.1}], "CO*": [{"step": "CO* → CO(g)", "values": "as above"}, {"step": "CO* → C* + O*", "rev-vdW-DF2": [1.58, 2.48, -13.8, -9.2, -6.0], "r²SCAN+rVV10": [1.52, 2.57, -14.7, -10.0, -6.7], "optB88-vdW": [1.5, 2.41, -13.0, -8.6, -5.5], "RPBE": [1.65, 2.48, -13.8, -9.2, -6.0], "bonds_at_the_saddle": "C–O 2.26 Å", "log10_prefactor": 12.6}]}, "the_precursor_alone": {"about": "One dose and purge of the precursor on the clean face at 400 °C, in rev-vdW-DF2's simulation.", "gases_given_off_less_taken_up_per_nm2": {"CO(g)": 29000, "Rh(Me-amd)(CO)2(g)": -14000, "H2(g)": 11000, "HCN(g)": 9700, "CH3NCCH2(g)": 8100, "HMe-amd(g)": 4400, "CH3CHNCH3(g)": 2000}, "left_on_each_nm2": {"CN*": 0.12, "C2*": 0.11, "Rh*": 0.094}, "one_of_its_routes": "Rh(Me-amd)(CO)2(g) → Rh(s) + 3/4 HMe-amd(g) + 1/4 CH3NCCH2(g) + 1/4 HCN(g) + 2 CO(g)", "steps": [{"step": "Rh(Me-amd)(CO)2(g) → Rh(Me-amd)(CO)2*", "values": "as above"}, {"step": "Rh(Me-amd)(CO)2* → Rh(CO)2* + Me-amd*", "values": "as above"}, {"step": "Rh(CO)2* → Rh(CO)* + CO*", "values": "as above"}, {"step": "Rh(CO)* + Me-amd* → Rh(Me-amd)(CO)*", "rev-vdW-DF2": [-0.02, 0.38, 8.7, 9.4, 9.9], "r²SCAN+rVV10": [-0.03, 0.39, 8.7, 9.4, 9.9], "optB88-vdW": [0.02, 0.45, 8.0, 8.8, 9.4], "RPBE": [0.26, 0.66, 5.8, 7.0, 7.8], "bonds_at_the_saddle": "Rh–N 3.05 Å", "log10_prefactor": 12.8}, {"step": "Rh(Me-amd)(CO)* → Rh(Me-amd)* + CO*", "rev-vdW-DF2": [0.56, 1.22, -0.3, 2.0, 3.6], "r²SCAN+rVV10": [0.67, 1.35, -1.7, 0.8, 2.6], "optB88-vdW": [0.54, 1.19, 0.1, 2.3, 3.8], "RPBE": [0.53, 1.18, 0.2, 2.3, 3.9], "bonds_at_the_saddle": "Rh–C 3.76 Å", "log10_prefactor": 12.7}, {"step": "Rh(Me-amd)* → Rh* + Me-amd*", "rev-vdW-DF2": [0.3, 0.69, 5.0, 6.3, 7.2], "r²SCAN+rVV10": [0.35, 0.75, 4.4, 5.8, 6.7], "optB88-vdW": [0.27, 0.71, 4.7, 6.1, 7.0], "RPBE": [0.14, 0.81, 3.7, 5.2, 6.3], "bonds_at_the_saddle": "Rh–N 3.16 Å", "log10_prefactor": 12.3}, {"step": "Me-amd* → CH3NC(CH2)NCH3* + H*", "times": "1/4", "values": "as above"}, {"step": "CH3NC(CH2)NCH3* → CH3NC(CH2)NCH2* + H*", "times": "1/4", "rev-vdW-DF2": [0.46, 0.97, 3.6, 5.1, 6.2], "r²SCAN+rVV10": [0.41, 1.02, 3.0, 4.7, 5.8], "optB88-vdW": [0.52, 1.08, 2.5, 4.2, 5.4], "RPBE": [0.7, 1.16, 1.5, 3.4, 4.8], "bonds_at_the_saddle": "C–H 1.74 Å", "log10_prefactor": 13.7}, {"step": "CH3NC(CH2)NCH2* → CH3NCCH2* + CH2N*", "times": "1/4", "rev-vdW-DF2": [0.1, 0.84, 6.0, 7.5, 8.6], "r²SCAN+rVV10": [0.05, 0.96, 4.7, 6.4, 7.6], "optB88-vdW": [0.01, 0.79, 6.6, 8.0, 8.9], "RPBE": [-0.46, 0.62, 8.4, 9.5, 10.2], "bonds_at_the_saddle": "N–C 1.94 Å", "log10_prefactor": 14.9}, {"step": "CH3NCCH2* → CH3NCCH2(g)", "times": "1/4", "values": "as above"}, {"step": "CH2N* → HCN* + H*", "times": "1/4", "values": "as above"}, {"step": "Me-amd* + H* → HMe-amd*", "times": "3/4", "values": "as above"}, {"step": "HMe-amd* → HMe-amd(g)", "times": "3/4", "values": "as above"}, {"step": "HCN* → HCN(g)", "times": "1/4", "values": "as above"}, {"step": "CO* → CO(g)", "times": "2", "values": "as above"}, {"step": "Rh* → Rh(s)", "values": "as above"}]}, "by_thermodynamics": {"about": "Each reactant's most favourable overall reaction by itself or with the film, whatever its rate, among the calculated solids and this network's gases, by rev-vdW-DF2's free energy at 300 °C.", "Rh(Me-amd)(CO)2": {"reaction": "31/4 RhSi(s) + Rh(Me-amd)(CO)2(g) → 7/4 Rh5Si3(s) + 1/2 Si3N4(s) + SiO2(s) + 15/4 C(s) + 9/4 CH4(g)", "electronic energy, and free energy at 200, 300 and 400 °C with each gas at 1 bar, in eV": {"rev-vdW-DF2": [-9.7, -9.87, -9.89, -9.89], "r²SCAN+rVV10": [-10.65, -10.82, -10.84, -10.84], "optB88-vdW": [-10.17, -10.34, -10.36, -10.36], "RPBE": [-7.54, -7.72, -7.73, -7.74]}, "agreement": "The functionals agree on the sign at 300 °C, where they differ by up to 3.11 eV, or 32% of its mean size."}, "SiH4": {"reaction": "3 RhSi(s) + SiH4(g) → Rh3Si4(s) + 2 H2(g)", "electronic energy, and free energy at 200, 300 and 400 °C with each gas at 1 bar, in eV": {"rev-vdW-DF2": [-0.26, -0.77, -0.87, -0.97], "r²SCAN+rVV10": [-0.26, -0.77, -0.87, -0.97], "optB88-vdW": [-0.15, -0.66, -0.75, -0.85], "RPBE": [-0.06, -0.58, -0.67, -0.77]}, "agreement": "The functionals agree on the sign at 300 °C, where they differ by up to 0.20 eV, or 25% of its mean size."}, "H2": "none"}, "decomposition_in_the_gas": {"method": "Single points in Gaussian bases in our DFT code, on PBE0-D3(BJ) structures, for the single steps that a search with the learned potential OrbMol-v2 found likeliest. Saddles have transition-state theory's rates, and bonds that break without one a ceiling, from rejoining at every collision. The rates are for 10 Pa of the vapour in 100 Pa of N2, and are forward ones alone, so less is lost where the products rejoin. Surfaces, chains and routes of several steps aren't counted, and can be far faster. Against 5 measured rates of silanes' and aluminium alkyls' eliminations at high pressure, the rates were off by a mean factor of 18.1 in ωB97M-V, 19.8 in PBE0-D3(BJ) and 86.0 in r²SCAN-D4. As free-energy barriers, in ωB97M-V, 8 differences between them of over 0.2 eV (0.68 on average) were 29% off, and 100% had the right sign. So ωB97M-V missed our pass mark (tenfold, with differences under 50% off and 85% right in sign). No transition metal's rate was checked, nor the slowing at low pressure. These rates aren't in the simulation.", "Rh(Me-amd)(CO)2": {"fastest_at_400_°C": "Rh(Me-amd)(CO)2 → Rh(Me-amd)(CO) + CO", "log10 of a ceiling on the calculated channels' forward rate per second at 200, 300 and 400 °C": {"ωB97M-V": [-3.4, 0.4, 3.0], "PBE0-D3(BJ)": [-6.4, -2.1, 0.9], "r²SCAN-D4": [-8.4, -3.7, -0.4], "ωB97M(2)": [-6.0, -1.8, 1.2], "CCSD(T)": [-5.2, -1.1, 1.8]}}, "SiH4": {"fastest_at_400_°C": "SiH4 → SiH2 + H2", "doubts": ["This molecule is one of the check's. At 837 °C and high pressure, ωB97M-V's rate for single molecules is 7.4 times too slow."], "log10 of the calculated channels' forward rate per second at 200, 300 and 400 °C": {"ωB97M-V": [-13.9, -9.4, -6.3], "PBE0-D3(BJ)": [-14.8, -10.2, -6.9], "r²SCAN-D4": [-15.2, -10.5, -7.2], "ωB97M(2)": [-14.9, -10.2, -7.0], "CCSD(T)": [-14.4, -9.8, -6.7]}}, "H2": {"fastest_at_400_°C": "H2 → 2 H", "log10 of a ceiling on the calculated channels' forward rate per second at 200, 300 and 400 °C": {"ωB97M-V": [-39.8, -31.6, -25.8], "PBE0-D3(BJ)": [-38.0, -30.1, -24.5], "r²SCAN-D4": [-39.4, -31.3, -25.6], "ωB97M(2)": [-39.8, -31.6, -25.8], "CCSD(T)": [-40.2, -31.9, -26.1]}}}}, "simulated_growth": {"about": "Simulated every 25 °C. Growth is the metal's atoms a nm² in the last cycle, and counts from 0.15. It's unlimited, as in chemical vapour deposition, if it's over 30 or if a dose of the precursor by itself still deposits over a quarter as much after 200 to 1,900 s of it, on the shared steps, which lack any traps or routes that this cycle's add. That deposit may then still be changing, by tenfold or more. What one reactant deposits otherwise is named at about that share, and etching is a net loss of the metal. Such rates assume an endless supply of gas. Self-limited growth needn't be saturated, since the cycle may clear the residues that stop a reactant by itself. A window is where growth is self-limited, the metal's share of the deposit is within 9 at.% of the film's, the precursor doesn't go on depositing with its residues, and no foreign solid is named. One is named only if it's favoured at the end of every dose (in unlimited growth, of the precursor's), among the elements and the incomplete set of compounds, nearly all binary, that were calculated. The face also has to hold over one atom a nm² of each of its foreign elements, even if only in whole ligands, so a solid may be favoured within a window too. Of several, the one that gains most for each of its atoms is named, though another may be more stable. Where the cycles swing, and no solid passes that test in all of them, one that passes it in over half of them is named. All four functionals put every checked deposition from a halide, a carbonyl or RuO4 too far uphill, by about half of its enthalpy's mean size, so a lack of growth, or etching, may be false even where they agree.", "doubt": "Any metal from the precursor by itself grows at this compound face's rates, though it would soon cover the face, so such growth may be false. As the precursor lands, a ligand already lets go of much of its hold on the metal, so its binding includes that, and its first barriers aren't those of the whole molecule. Whether a search finds such a form is partly chance, and can make similar precursors' binding differ by over 2 eV. The precursor's carbon has no sink in the model's main runs, so any that stays shuts the face, and limits the growth by assumption. A lack of deposition by the precursor alone, or a window's upper end, is therefore no sign that it's stable. In the other limit, if its carbon can also become graphite with no barrier, which may be too easy, the precursor alone first goes on depositing at 175 °C in rev-vdW-DF2. Only bare C atoms and chains become graphite, so any other fragments can jam the face, and delay that by over 100 K. At 150 °C in RPBE the cycles don't settle, but swing, and their mean is given. Such swings need the model's uniform layer, and may not be real.", "rev-vdW-DF2": {"outcomes": {"50 to 100 °C": "no growth of RhSi", "125 °C": "no growth of RhSi, with solid Si3N4 favoured", "175 to 650 °C": "unlimited growth, with solid C favoured"}, "°C": [100, 150, 200, 250, 300, 350, 400], "Rh in a cycle": [0.0063, 0.38, 4.1, 40, 380, 2700, 14000], "Si in a cycle": [0.0083, 0.5, 5.4, 53, 500, 3600, 19000], "Rh from the precursor alone, with no sink for its carbon": [0, 0.075, 2.7, 38, 380, 2700, 14000], "Rh from the precursor alone, if its residues can form solids, and its carbon graphite, with no barrier": [0, 0.075, 2.7, 38, 380, 2700, 14000], "where_the_layer_swings_from_cycle_to_cycle_so_that_the_last_ones'_mean_is_given": "150 °C", "C left in broken ligands by its first dose": [12, 12, 6.9, 5.0, 1.2, 0.51, 0.33], "at_125_°C_where_the_cycles_give_no_growth": {"left_on_each_nm2": {"Si*": 4.3, "SiN(C(CH3)(NCH3))(CH3)*": 2.2, "Rh(CO)2*": 1.8, "Rh(Me-amd)(CO)*": 1.1}}}, "r²SCAN+rVV10": {"outcomes": {"50 to 150 °C": "no growth of RhSi", "175 °C": "no growth of RhSi, with solid SiO2 favoured", "200 to 250 °C": "unlimited growth, with solid C favoured", "275 °C": "unlimited growth, with solid Si3N4 favoured", "300 to 650 °C": "unlimited growth, with solid C favoured"}, "°C": [100, 150, 200, 250, 300, 350, 400], "Rh in a cycle": [0, 0.03, 0.61, 4.4, 30, 250, 1600], "Si in a cycle": [0, 0.04, 0.81, 5.9, 40, 330, 2100], "Rh from the precursor alone, with no sink for its carbon": [0, 0.0055, 0.26, 3.5, 29, 240, 1600], "Rh from the precursor alone, if its residues can form solids, and its carbon graphite, with no barrier": [0, 0.0055, 0.26, 3.5, 29, 240, 1600], "earlier_cycles_that_did_grow_where_the_last_doesn't,_if_ten_or_more": {"175 °C": 48}, "C left in broken ligands by its first dose": [8.5, 11, 12, 12, 9.4, 2.4, 1.4], "at_175_°C_where_the_cycles_give_no_growth": {"left_on_each_nm2": {"Si*": 15, "Rh(CO)2*": 3.4, "Rh(CO)*": 0.24, "CH3NCCH2*": 0.061}, "most_limiting_step": "Rh(CO)* → Rh* + CO*, in the dose and purge of SiH4. Its barrier on the bare face is 1.32 eV. Made ten times faster both ways, it raises the growth a few cycles later from 0.095 to 0.22, the most of 19 tried that pile up no residue. Over the last 20 of 200 more cycles the mean growth is 0.22 with that haste, and 0.095 without. It makes a bare adatom, which real growth may not need."}}, "optB88-vdW": {"outcomes": {"50 to 100 °C": "no growth of RhSi", "125 °C": "self-limited growth, with solid Si3N4 favoured", "150 to 200 °C": "unlimited growth, with solid C favoured", "225 to 250 °C": "unlimited growth, with solid C favoured; a dose converts or removes nearly all of the main solid within reach, so the amounts may depend on that assumed depth", "275 to 650 °C": "unlimited growth, with solid C favoured"}, "°C": [100, 150, 200, 250, 300, 350, 400], "Rh in a cycle": [0.037, 1.1, 6.3, 74, 670, 4400, 23000], "Si in a cycle": [0.049, 1.4, 8.4, 99, 890, 5900, 30000], "Rh from the precursor alone, with no sink for its carbon": [0.0059, 0.47, 5.0, 61, 650, 4400, 23000], "Rh from the precursor alone, if its residues can form solids, and its carbon graphite, with no barrier": [0.0059, 0.47, 5.0, 61, 650, 4400, 23000], "C left in broken ligands by its first dose": [12, 12, 7.7, 3.3, 2.0, 0.41, 0.34], "at_100_°C_where_the_cycles_give_no_growth": {"left_on_each_nm2": {"SiN(C(CH3)(NCH3))(CH3)*": 2.6, "Si*": 2.5, "Rh(Me-amd)(CO)*": 1.9, "Rh(CO)2*": 0.4}}}, "RPBE": {"°C": [100, 150, 200, 250, 300, 350, 400], "Rh in a cycle": [0.068, 1.8, 4.1, 12, 72, 550, 3000], "Si in a cycle": [0.011, 1.6, 4.2, 16, 95, 590, 3000], "Rh from the precursor alone, with no sink for its carbon": [0.018, 0.021, 0.79, 8.2, 66, 550, 3000], "Rh from the precursor alone, if its residues can form solids, and its carbon graphite, with no barrier": [0.018, 0.021, 0.79, 8.2, 66, 550, 3000], "still_changing_in_the_last_cycle": "75 to 100 °C", "where_the_layer_swings_from_cycle_to_cycle_so_that_the_last_ones'_mean_is_given": "150 °C", "C left in broken ligands by its first dose": [2.2, 4.4, 7.9, 0.0069, 0, 0, 0], "at_100_°C_where_the_cycles_give_no_growth": {"left_on_each_nm2": {"SiN(C(CH3)(NCH3))(CH3)*": 3.2, "Rh(Me-amd)(CO)*": 1.9, "Me-amd*": 0.13, "Rh(CO)*": 0.073}, "most_limiting_step": "Rh(Me-amd)(CO)* → Rh(Me-amd)* + CO*, in the dose and purge of SiH4. Its barrier on the bare face is 1.18 eV. Made ten times faster both ways, it raises the growth a few cycles later from 0.069 to 0.37, the most of 19 tried that pile up no residue. Over the last 20 of 200 more cycles the mean growth is 0.37 with that haste, and 0.072 without."}}, "rev-vdW-DF2, if every adsorbate crowds every other": {"50 °C": "no growth of RhSi, with solid SiO2 favoured", "75 °C": "no growth of RhSi", "100 to 275 °C": "no growth of RhSi, with solid Si3N4 favoured", "300 to 500 °C": "no growth of RhSi", "525 to 650 °C": "unlimited growth, with solid C favoured"}}, "one_simulated_cycle": {"about": "The mean of the last 26 of the 100 cycles, which swing, of rev-vdW-DF2's simulation at 150 °C, on each nm². Only the largest amounts are given.", "doses": [{"dose": "Rh(Me-amd)(CO)2", "gases_given_off_less_taken_up": {"Rh(Me-amd)(CO)2(g)": -0.38, "CO(g)": 0.31, "CH3NCCH2(g)": 0.16, "CH3CHNCH3(g)": 0.075, "H2(g)": 0.0069}, "left_after_its_purge": {"Si*": 11, "Rh(CO)2*": 2.7, "SiN(C(CH3)(NCH3))(CH3)*": 0.8, "Rh(CO)*": 0.48, "Rh(Me-amd)(CO)*": 0.34}, "change_in_solids": {"RhSi(s)": -0.078, "Rh3Si4(s)": 0.047}}, {"dose": "SiH4", "gases_given_off_less_taken_up": {"H2(g)": 1.0, "SiH4(g)": -0.51, "CO(g)": 0.32}, "left_after_its_purge": {"Si*": 12, "Rh(CO)2*": 2.6, "SiN(C(CH3)(NCH3))(CH3)*": 0.63, "Rh(Me-amd)(CO)*": 0.52, "Rh(CO)*": 0.31}, "change_in_solids": {"Rh3Si4(s)": 0.051}}, {"dose": "H2", "gases_given_off_less_taken_up": {"HCN(g)": 0.22, "CO(g)": 0.13, "CH3NH2(g)": 0.096, "H2(g)": 0.09, "CH3CHNCH3(g)": 0.086, "HMe-amd(g)": 0.059}, "left_after_its_purge": {"Si*": 12, "Rh(CO)2*": 2.6, "Rh(Me-amd)(CO)*": 0.42, "SiN(C(CH3)(NCH3))(CH3)*": 0.34, "Rh(CO)*": 0.22, "CH3CNCH3*": 0.16}, "change_in_solids": {"RhSi(s)": 0.077, "Rh3Si4(s)": 0.026}}]}, "simulated_window_up_to_400_°C": {"rev-vdW-DF2": "none", "r²SCAN+rVV10": "none", "optB88-vdW": "none", "RPBE": "none", "agreement": "No functional has one.", "rev-vdW-DF2, if every adsorbate crowds every other": "none", "self-limited growth, without the window's other conditions": {"rev-vdW-DF2": "150 °C", "r²SCAN+rVV10": "none", "optB88-vdW": "125 °C", "RPBE": "125 to 200 °C"}}}